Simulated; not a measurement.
{"formula": "C12H14N2O7S", "space_group": "P-1", "property": "Bader charges", "method": {"name": "r²SCAN+rVV10, with Bader's analysis of the density", "program": "our DFT code", "known_error": "In our tests on over 100 crystals, our DFT code's and VASP's mean charges of an element differed by 0.01 e in the median, and by about 0.3 e at most, in perchlorates, where our DFT code's match a calculation with all the electrons."}, "notes": ["Sites are numbered by element in the order of the structure's list, and are given only where an element's atoms differ by 0.05 e or more.", "A Bader charge is not an oxidation state: in a salt it's usually smaller, and in an alloy it also counts how the atoms share the space.", "Our own script averages the atoms' charges, and gives any maximum of the density on a bond between two like atoms of a non-metal or metalloid to those atoms.", "The remaining notes are on the crystal's structure and ground state.", "In a crystal of molecules, the gap in r²SCAN+rVV10 was typically 35 to 45% narrower than by G₀W₀ in our tests."], "values": {"mean_charges_e": {"C": 0.3, "H": 0.35, "O": -1.31, "N": -1.33, "S": 3.37}, "charges_of_unlike_sites_e": {"C1": 0.5, "C2": 0.49, "C3": 0.59, "C4": 1.64, "C5": 0.0, "C6": 0.56, "C7": 0.0, "C8": 0.0, "C9": 0.0, "C10": 0.0, "C11": -0.18, "C12": -0.02, "H1": 0.62, "H2": 0.55, "H3": 0.14, "H4": 0.63, "H5": 0.65, "H6": 0.13, "H7": 0.07, "H8": 0.47, "H9": 0.66, "H10": 0.13, "H11": 0.09, "H12": 0.48, "H13": 0.13, "H14": 0.11, "O1": -1.25, "O2": -1.22, "O3": -1.23, "O4": -1.4, "O5": -1.24, "O6": -1.42, "O7": -1.4, "N1": -1.37, "N2": -1.29}, "mean_basin_volumes_Å3": {"C": 9.5, "H": 4.1, "O": 17.4, "N": 15.4, "S": 5.2}}, "structure": {"cell": {"a": 6.946, "b": 8.349, "c": 12.105, "alpha": 78.61, "beta": 75.68, "gamma": 79.82}, "sites": [["C", "2i", 0.1522, -0.0014, 0.1011], ["C", "2i", 0.2233, 0.2506, 0.9814], ["C", "2i", 0.2196, 0.0331, 0.5849], ["C", "2i", 0.2293, 0.8371, 0.4529], ["C", "2i", 0.2386, 0.19, 0.6021], ["C", "2i", 0.2527, 0.9075, 0.0133], ["C", "2i", 0.2512, 0.0004, 0.4715], ["C", "2i", 0.2914, 0.3115, 0.5092], ["C", "2i", 0.3023, 0.1247, 0.3782], ["C", "2i", 0.3249, 0.1672, 0.8914], ["C", "2i", 0.3245, 0.2775, 0.3967], ["C", "2i", 0.3376, 0.9976, 0.9063], ["H", "2i", 0.0213, 0.4608, 0.2368], ["H", "2i", 0.0593, 0.2323, 0.1451], ["H", "2i", 0.0796, 0.9439, 0.1864], ["H", "2i", 0.195, 0.5646, 0.7639], ["H", "2i", 0.1632, 0.8166, 0.6463], ["H", "2i", 0.2012, 0.3829, 0.9764], ["H", "2i", 0.2109, 0.2149, 0.6896], ["H", "2i", 0.23, 0.6781, 0.1106], ["H", "2i", 0.2342, 0.7122, 0.3341], ["H", "2i", 0.3057, 0.4326, 0.5237], ["H", "2i", 0.3236, 0.1, 0.2914], ["H", "2i", 0.359, 0.6814, 0.9686], ["H", "2i", 0.3945, 0.2368, 0.8105], ["H", "2i", 0.4124, 0.9305, 0.836], ["O", "2i", 0.054, 0.5909, 0.8011], ["O", "2i", 0.169, 0.9179, 0.6769], ["O", "2i", 0.1869, 0.7235, 0.5328], ["O", "2i", 0.2065, 0.5574, 0.2797], ["O", "2i", 0.2578, 0.8233, 0.3431], ["O", "2i", 0.4358, 0.3562, 0.174], ["O", "2i", 0.4474, 0.4963, 0.7034], ["N", "2i", 0.1409, 0.1631, 0.0817], ["N", "2i", 0.2622, 0.7413, 0.0293], ["S", "2i", 0.3888, 0.4322, 0.2775]], "relaxed_in": "r²SCAN+rVV10", "starting_structure": "a measured one from the Crystallography Open Database"}, "ground_state": {"method": "r²SCAN+rVV10", "program": "our DFT code", "energy_above_hull_meV_per_atom": 175, "magnetic_order": "none"}, "notes_on_the_results": {"notes": ["The remaining notes are on the crystal's structure and ground state.", "Its volume ends 6% smaller than in the measured structure from which it began. The calculation leaves out thermal and zero-point expansion."]}, "run_times": {"this_property": ["Our DFT code, r²SCAN+rVV10 single point with Bader charges (72 atoms, 72 k-points): 39 s on 16 vCPUs (AMD EPYC)."]}}